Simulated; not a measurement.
{"formula": "La2Ni4ZnGe3", "space_group": "P-4m2", "property": "relaxed structure and formation energy", "method": {"name": "r²SCAN", "program": "dft", "known_error": "On alloys and other crystals with few anions or none in our tests, it missed measured formation enthalpies by 0.05 eV per atom and volumes by 1.5% on average. Its competing phases and elements may have used any of our builds. Put on one zero, their energies agreed within 0.13 meV per atom in nine of ten, but about one magnetic run in fifty ended in another state."}, "notes": ["A learned potential took the relaxation's first steps, and DFT finished it. No distortion of lower symmetry was looked for, except any that an order of spins or orbitals brings, so the crystal may be unstable against one.", "The hull is built from a list of measured and predicted phases of these elements, in the same method. Most of those were relaxed by a learned potential and then loosely by DFT, which in a few left the potential's cell as it was.", "In our tests the cohesive energies of 22 transition metals missed by 0.4 eV per atom on average, and a compound carries its elements' errors in proportion.", "The states at the Fermi level are averaged over about 0.1 eV.", "A label such as Ni1 counts that element's sites, in the structure's order.", "Our list of phases has no other structure of this formula, so none was compared."], "caution": "Some of these results are doubtful; see the notes after them.", "values": {"formation_energy_eV_per_atom": -0.636, "energy_above_hull_meV_per_atom": 0, "cohesive_energy_eV_per_atom": 4.59, "band_gap_eV": 0.0, "states_at_fermi_level_per_eV_per_atom": 0.6, "unenhanced_sommerfeld_coefficient_mJ_per_K2_per_mol_of_atoms": 1.4, "density_g_per_cm3": 7.76, "volume_Å3_per_atom": 17.03, "magnetic_order": "none", "dimensions_of_bonding": 3, "is_polar": false, "nearest_neighbours_Å": {"Ni–Ge": 2.42, "Ni–Zn": 2.43, "La–Ni": 3.18}, "neighbours": {"La": "8 Ni (4 at 3.18 and 4 at 3.21 Å), 6 Ge (4 at 3.20 and 2 at 3.22 Å) and 2 Zn at 3.22 Å [1 more Ge at 3.59 Å]", "Ni1 and Ni2": "4 Ge at 2.42 Å, 4 Ni at 2.97 Å and 4 La at 3.18 Å", "Ni3": "3 Ge (1 at 2.42 and 2 at 2.43 Å), 2 Zn at 2.43 Å and 4 La at 3.21 Å", "Zn": "4 Ni at 2.43 Å, 4 Ge at 2.97 Å and 4 La at 3.22 Å", "Ge1": "4 Ni at 2.43 Å, 4 Zn at 2.97 Å and 4 La at 3.22 Å", "Ge2": "5 Ni at 2.42 Å and 4 La at 3.20 Å [1 more La at 3.59 Å]"}, "shortest_distances_of_other_pairs_Å": {"Ge–Ge": 3.82}, "lowest_mixture_of_other_formulas": [{"formula": "La3Ni4Ge4", "space_group": "Immm", "share_of_atoms": 0.55, "formation_energy_eV_per_atom": -0.739, "structure_is_by_analogy": true}, {"formula": "LaNi2Ge2", "space_group": "I4/mmm", "share_of_atoms": 0.25, "formation_energy_eV_per_atom": -0.701, "structure_is_from": "the Materials Project"}, {"formula": "NiZn", "space_group": "P4/mmm", "share_of_atoms": 0.2, "formation_energy_eV_per_atom": -0.254, "structure_is_from": "the Materials Project"}], "energy_above_that_mixture_meV_per_atom": -4}, "structure": {"cell": {"a": 4.198, "c": 9.665}, "sites": [["La", "2g", 0, 0.5, 0.2477], ["Ni", "1a", 0, 0, 0], ["Ni", "1b", 0.5, 0.5, 0], ["Ni", "2g", 0, 0.5, 0.6258], ["Zn", "1c", 0.5, 0.5, 0.5], ["Ge", "1d", 0, 0, 0.5], ["Ge", "2g", 0, 0.5, 0.876]], "relaxed_in": "r²SCAN", "before_relaxation": {"source": "a calculated one from the Alexandria database", "space_group": "P-4m2", "cell": {"a": 4.212, "c": 9.784}, "sites": [["La", "2g", 0, 0.5, 0.2482], ["Ni", "1a", 0, 0, 0], ["Ni", "1b", 0.5, 0.5, 0], ["Ni", "2g", 0, 0.5, 0.6287], ["Zn", "1c", 0.5, 0.5, 0.5], ["Ge", "1d", 0, 0, 0.5], ["Ge", "2g", 0, 0.5, 0.8755]]}}, "notes_on_the_results": {"notes": ["The formation energy is relative to double hcp La, ferromagnetic fcc Ni, hcp Zn and diamond Ge.", "The relaxed crystal is itself among the listed phases, one from Alexandria.", "No state is clearly lower than this one, of those found from eight collinear starts."]}, "run_times": {"relaxation_and_ground_state": ["The learned potential PET-OMat, first guess at the structure, which DFT may not use (10 atoms): 15 s on 4 vCPUs (AMD EPYC).", "r²SCAN single point, 15 runs: from 12 s (10 atoms, 216 k-points, light settings) to 6.1 min (20 atoms, 288 k-points, spin-polarised) on 4 vCPUs, summing to 17 min.", "r²SCAN relaxation (10 atoms, 256 k-points, spin-polarised, 5 steps): 41 s on 16 vCPUs (Intel Xeon).", "r²SCAN relaxation (10 atoms, 256 k-points, spin-polarised, 5 steps): 83 s on 4 vCPUs (Intel Xeon 6975P-C).", "r²SCAN single point with band energies (10 atoms, 256 k-points, bands at 144 k-points): 32 s on 4 vCPUs (AMD EPYC 9R45).", "Together these used 88 vCPU-minutes."]}}